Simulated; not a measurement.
{"material": "amorphous C₅₁H₄₉ at 2.168 g/cm³", "family": "covalent amorphous films", "design": {"base": "C", "second": "H", "second_percent": 49, "third": null, "third_percent": 0, "fourth": null, "fourth_percent": 0, "packing": 96}, "nominal_atomic_percent": {"C": 51.0, "H": 49.0}, "method": "One cell of this glass, which learned potentials quenched from the melt and DFT then relaxed. One cell's values scatter about the glass's. Springs hindered gas molecules from forming while it was hot, and where there is Si they also hinder any O from bonding to C or H. The density is an input. So fast a quench leaves far more dangling bonds than a real film has, and the composition may really crystallise or unmix. VASP then calculated the cells in r²SCAN+rVV10 at one k-point, without spin. A cell counts as relaxed if no force is over 0.15 eV/Å. A learned potential proposes how the ions follow a strain or a field, and directions in which it slides are pinned. That can leave one cell's modulus a fifth too high. The moduli are Voigt's averages, an upper bound. Neighbours are counted within 0.4 Å of the sum of their covalent radii but not across four-membered rings, and their means are over the atoms other than hydrogen. The mean bond length averages each kind of bond's median, and leaves out bonds to hydrogen. The formation energy is from the elements' crystals and molecules, whose runs had their own cutoff and k-meshes, with no correction. The electrons' responses are plain r²SCAN's. The spectrum is of independent electrons on a finer mesh, with the empty bands raised by HSE06's shift. The index is at 633 nm, from ε∞ in a finite field, with that spectrum's dispersion. A defect's absorption can pull a cell's index below √ε∞.", "check_against_measurements": {"summary": "Against measurements on deposited films, at their measured densities, this method's mean error, and its root-mean-square error in a change, were: Young's modulus 15% high and 31% (9 cases, and 4 with no value); index 31% high and 76% (10 cases, and 7 with no value); dielectric constant κ 4% low and 23% (13 cases, and 1 with no value). Over amorphous materials of all sorts, they were 1% high and 2% for 50 bond lengths, and 1% high and 13% for 53 coordination numbers. The index did no better than predicting no change. No formation energy or thermal conductivity was compared.", "properties": {"Young's modulus": {"bar": "missed, with an error in a change of 31%, against a bar of 22% and 143% for predicting no change", "least_change_taken_as_resolved": "37%"}, "dielectric constant κ": {"bar": "missed, with an error in a change of 23%, against a bar of 15% and 40% for predicting no change", "least_change_taken_as_resolved": "27%"}, "mean bond length": {"bar": "missed, with an error in a change of 2.7% among films, against a bar of 2% and 22% for predicting no change", "least_change_taken_as_resolved": "4%"}, "mean coordination number": {"bar": "missed, with an error in a change of 13% (15% among films), against a bar of 10% and 69% for predicting no change", "least_change_taken_as_resolved": "17%"}}, "failed": {"refractive index": "an error in a change of 76%, against a bar of 3.5% and 18% for predicting no change"}}, "atoms_in_the_cell": {"C": 77, "H": 74}, "density_g_per_cm3": 2.168, "youngs_modulus_gpa": 230.704, "mean_coordination": 3.688, "mean_bond_length_angstrom": 1.491, "formation_energy_ev_per_atom": 0.169, "pressure_gpa": 25.536, "bulk_modulus_gpa": 193.726, "shear_modulus_gpa": 88.628, "hse06_gap_between_levels_at_gamma_ev": 0.438, "failures": ["It gave no response to a field. Its ε∞ was very uneven or far too large, as a level in the gap can make it, and is left out."], "structure_from_the_learned_potential": {"cubic_cell_side_angstrom": 9.148, "positions_angstrom": {"C": [[7.241, 8.117, 5.372], [6.656, 2.161, 8.008], [7.874, 2.025, 7.089], [7.81, 8.99, 4.345], [3.845, 7.982, 8.274], [0.679, 2.975, 3.286], [5.172, 2.888, 1.287], [8.648, 0.747, 7.229], [1.571, 5.72, 7.29], [9.058, 8.427, 3.902], [1.303, 5.857, 8.733], [7.212, 4.276, 0.153], [1.357, 5.424, 2.472], [8.767, 3.225, 7.082], [1.779, 1.55, 7.198], [4.108, 4.404, 6.472], [4.12, 7.041, 1.405], [3.588, 4.918, 5.334], [1.934, 1.419, 8.536], [3.915, 2.775, 8.393], [9.053, 4.919, 4.557], [1.439, 0.484, 0.459], [7.733, 6.856, 5.53], [4.513, 0.628, 1.263], [8.95, 2.778, 1.003], [3.542, 6.324, 5.089], [2.194, 8.426, 5.148], [4.562, 7.727, 2.632], [5.382, 0.475, 0.103], [6.275, 3.574, 8.368], [5.129, 5.118, 2.468], [2.602, 2.597, 9.136], [4.941, 3.582, 9.121], [2.702, 2.342, 1.457], [7.363, 6.172, 6.776], [5.336, 2.594, 4.528], [6.473, 5.468, 2.963], [6.105, 8.55, 6.146], [7.098, 7.176, 7.862], [0.72, 6.805, 2.411], [7.92, 7.959, 1.424], [4.757, 6.974, 5.453], [4.842, 8.471, 5.314], [7.289, 1.886, 5.713], [8.97, 6.941, 1.182], [1.886, 8.113, 0.702], [1.63, 1.254, 1.779], [4.555, 5.763, 1.295], [0.821, 7.194, 0.069], [2.493, 2.591, 6.491], [8.533, 6.272, 4.529], [1.272, 8.483, 6.34], [2.411, 7.001, 4.85], [1.141, 0.038, 4.122], [0.407, 4.447, 3.194], [3.515, 0.068, 5.434], [0.365, 2.046, 2.164], [0.543, 1.182, 4.961], [7.575, 3.306, 1.248], [3.311, 7.8, 0.451], [1.766, 7.911, 2.182], [6.604, 1.317, 0.124], [9.086, 7.113, 3.596], [1.909, 0.167, 2.831], [5.159, 8.656, 8.363], [6.52, 2.248, 1.333], [4.484, 5.041, 0.029], [6.609, 3.065, 5.104], [3.578, 3.25, 7.058], [1.108, 2.43, 4.482], [5.193, 9.03, 2.335], [2.118, 2.984, 5.22], [0.788, 0.755, 6.444], [4.102, 1.979, 1.778], [8.18, 1.241, 4.707], [2.752, 4.081, 4.548], [6.161, 8.245, 7.444]], "H": [[7.187, 5.649, 2.183], [6.478, 6.359, 3.571], [8.047, 1.818, 3.805], [6.687, 6.693, 8.739], [5.259, 7.124, 3.16], [4.43, 5.096, 3.29], [5.834, 1.806, 7.393], [2.008, 3.487, 8.925], [7.292, 7.585, 2.218], [6.659, 1.693, 2.257], [7.493, 0.71, 0.198], [3.628, 9.06, 0.946], [8.058, 7.561, 8.155], [6.525, 5.505, 6.622], [3.443, 0.516, 6.412], [5.582, 6.498, 4.944], [6.837, 4.706, 3.625], [8.194, 5.576, 7.108], [3.184, 8.61, 7.703], [5.229, 8.668, 4.347], [8.48, 5.998, 0.986], [2.95, 0.276, 3.112], [2.464, 3.247, 2.011], [8.793, 1.278, 2.449], [6.706, 5.15, 0.543], [4.764, 5.012, 7.043], [0.749, 6.113, 6.715], [8.159, 4.091, 6.954], [3.547, 0.922, 4.77], [6.483, 1.162, 5.879], [1.989, 4.727, 4.207], [5.156, 0.494, 3.216], [6.223, 8.893, 2.076], [6.164, 4.126, 7.459], [7.284, 8.148, 0.588], [0.265, 3.196, 6.229], [0.377, 7.729, 8.393], [0.451, 3.614, 0.772], [1.514, 6.441, 4.737], [4.301, 1.758, 8.287], [1.72, 4.686, 7.025], [1.73, 8.146, 7.245], [2.619, 7.356, 2.492], [5.111, 5.619, 8.495], [7.22, 3.369, 4.269], [7.104, 9.025, 3.519], [4.139, 1.907, 2.856], [0.421, 7.844, 6.134], [2.193, 5.612, 0.142], [0.688, 4.877, 5.306], [3.506, 5.112, 8.726], [5.199, 3.936, 2.09], [8.335, 8.898, 1.778], [4.948, 6.7, 6.485], [5.587, 1.744, 3.914], [3.933, 7.044, 7.744], [0.562, 5.117, 9.007], [6.475, 3.922, 5.747], [1.501, 5.006, 1.496], [8.098, 4.644, 8.813], [0.239, 3.35, 7.951], [3.764, 7.89, 3.331], [0.371, 0.34, 0.382], [4.647, 2.273, 5.293], [8.945, 2.157, 0.124], [2.356, 5.532, 2.864], [7.531, 3.762, 2.217], [8.698, 4.555, 2.552], [8.064, 9.08, 6.849], [8.342, 4.216, 4.933], [3.205, 3.729, 3.617], [4.868, 3.335, 3.917], [8.864, 0.495, 8.245], [2.452, 6.263, 7.007]]}}, "structure_relaxed_by_dft": {"cubic_cell_side_angstrom": 9.148, "positions_angstrom": {"C": [[7.243, 8.118, 5.368], [6.641, 2.174, 8.0], [7.87, 2.055, 7.083], [7.777, 8.997, 4.323], [3.897, 7.823, 8.257], [0.684, 2.971, 3.276], [5.166, 2.801, 1.313], [8.651, 0.781, 7.235], [1.571, 5.736, 7.247], [9.032, 8.465, 3.842], [1.281, 5.844, 8.687], [7.194, 4.263, 0.203], [1.349, 5.42, 2.437], [8.753, 3.26, 7.09], [1.775, 1.575, 7.192], [4.137, 4.41, 6.464], [4.101, 7.006, 1.432], [3.622, 4.919, 5.318], [1.931, 1.427, 8.528], [3.911, 2.77, 8.405], [9.058, 4.932, 4.538], [1.444, 0.481, 0.453], [7.776, 6.886, 5.545], [4.468, 0.613, 1.241], [8.929, 2.765, 1.019], [3.573, 6.324, 5.057], [2.196, 8.41, 5.159], [4.524, 7.751, 2.643], [5.344, 0.463, 0.07], [6.262, 3.574, 8.403], [5.197, 5.13, 2.544], [2.609, 2.606, 9.141], [4.942, 3.543, 0.017], [2.699, 2.348, 1.467], [7.393, 6.169, 6.768], [5.304, 2.556, 4.549], [6.528, 5.578, 3.027], [6.109, 8.56, 6.158], [7.104, 7.158, 7.859], [0.717, 6.806, 2.384], [7.922, 7.961, 1.387], [4.783, 6.982, 5.417], [4.854, 8.489, 5.321], [7.283, 1.905, 5.707], [8.974, 6.943, 1.151], [1.906, 8.107, 0.678], [1.634, 1.255, 1.775], [4.584, 5.754, 1.354], [0.826, 7.192, 0.04], [2.49, 2.624, 6.494], [8.576, 6.308, 4.521], [1.264, 8.496, 6.343], [2.431, 6.996, 4.855], [1.118, 0.043, 4.107], [0.413, 4.454, 3.182], [3.507, 0.069, 5.449], [0.366, 2.034, 2.167], [0.535, 1.186, 4.958], [7.551, 3.271, 1.282], [3.307, 7.698, 0.417], [1.767, 7.915, 2.168], [6.582, 1.295, 0.093], [9.088, 7.122, 3.566], [1.905, 0.17, 2.825], [5.15, 8.623, 8.352], [6.521, 2.184, 1.347], [4.477, 4.994, 0.106], [6.579, 3.075, 5.084], [3.591, 3.259, 7.059], [1.119, 2.439, 4.48], [5.221, 9.003, 2.279], [2.122, 2.999, 5.213], [0.782, 0.769, 6.432], [4.078, 1.966, 1.814], [8.176, 1.255, 4.696], [2.763, 4.099, 4.526], [6.177, 8.24, 7.447]], "H": [[7.288, 5.54, 2.265], [6.556, 6.594, 3.389], [8.049, 1.842, 3.8], [6.68, 6.668, 8.732], [5.16, 7.141, 3.231], [4.503, 5.161, 3.378], [5.817, 1.841, 7.374], [2.001, 3.494, 8.939], [7.279, 7.567, 2.156], [6.688, 1.603, 2.249], [7.468, 0.677, 0.122], [3.566, 0.01, 0.974], [8.062, 7.547, 8.161], [6.569, 5.486, 6.576], [3.437, 0.515, 6.434], [5.608, 6.532, 4.885], [6.817, 4.97, 3.866], [8.236, 5.587, 7.106], [3.233, 8.299, 7.552], [5.219, 8.719, 4.346], [8.471, 6.0, 0.965], [2.946, 0.289, 3.103], [2.446, 3.25, 2.026], [8.822, 1.238, 2.467], [6.687, 5.132, 0.609], [4.767, 5.042, 7.047], [0.766, 6.152, 6.662], [8.126, 4.111, 6.939], [3.52, 0.924, 4.776], [6.49, 1.17, 5.876], [2.0, 4.763, 4.21], [5.317, 0.478, 3.151], [6.21, 8.806, 1.929], [6.139, 4.156, 7.51], [7.309, 8.156, 0.531], [0.267, 3.221, 6.249], [0.387, 7.735, 8.364], [0.419, 3.612, 0.788], [1.545, 6.414, 4.752], [4.279, 1.748, 8.274], [1.708, 4.699, 6.966], [1.715, 8.188, 7.269], [2.602, 7.362, 2.532], [5.102, 5.549, 8.554], [7.162, 3.398, 4.23], [7.036, 9.059, 3.52], [4.104, 1.845, 2.889], [0.413, 7.852, 6.162], [2.157, 5.562, 0.101], [0.669, 4.846, 5.308], [3.489, 5.064, 8.821], [5.277, 4.026, 2.283], [8.318, 8.897, 1.765], [4.977, 6.696, 6.44], [5.559, 1.673, 3.981], [4.137, 6.85, 7.833], [0.518, 5.114, 8.936], [6.417, 3.931, 5.731], [1.467, 4.995, 1.458], [8.078, 4.634, 8.86], [0.206, 3.399, 7.973], [3.735, 8.015, 3.315], [0.374, 0.319, 0.391], [4.646, 2.262, 5.356], [8.919, 2.152, 0.129], [2.358, 5.511, 2.814], [7.486, 3.711, 2.264], [8.696, 4.539, 2.548], [8.049, 9.107, 6.91], [8.302, 4.256, 4.884], [3.2, 3.772, 3.579], [4.811, 3.258, 3.908], [8.885, 0.564, 8.257], [2.464, 6.274, 6.993]]}}, "run_times": ["melt and quenches on learned NEPs in LAMMPS, and an anneal on PET-MAD-S 1.6, 6 runs (151 atoms): 8,264 to 8,453 s each on 4 vCPUs (AMD EPYC).", "r²SCAN+rVV10 relaxation in VASP, 6 runs (151 atoms): 487 to 1,655 s each on 16 vCPUs (AMD EPYC, Intel Xeon).", "r²SCAN response to a field in VASP, 4 runs (151 atoms): 663 to 1,059 s each on 16 vCPUs (AMD EPYC, Intel Xeon).", "r²SCAN+rVV10 force constants in VASP, 4 runs (151 atoms): 645 to 935 s each on 16 vCPUs (AMD EPYC, Intel Xeon).", "r²SCAN+rVV10 elastic constants in VASP, 6 runs (151 atoms): 894 to 2,228 s each on 16 vCPUs (AMD EPYC, Intel Xeon).", "HSE06 levels in VASP, 4 runs (151 atoms): 72 to 399 s each on 16 vCPUs (AMD EPYC, Intel Xeon).", "r²SCAN optical spectrum in VASP, 4 runs (151 atoms): 222 to 344 s each on 16 vCPUs (AMD EPYC, Intel Xeon)."]}